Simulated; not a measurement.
{"formula": "SrRh2O4", "space_group": "I4_1", "property": "Bader charges", "method": {"name": "r²SCAN, with Bader's analysis of the density", "program": "our DFT code", "known_error": "In our tests on over 100 crystals, our DFT code's and VASP's mean charges of an element differed by 0.01 e in the median, and by about 0.3 e at most, in perchlorates, where our DFT code's match a calculation with all the electrons."}, "notes": ["A Bader charge is not an oxidation state: in a salt it's usually smaller, and in an alloy it also counts how the atoms share the space.", "Our own script averages the atoms' charges, and gives any maximum of the density on a bond between two like atoms of a non-metal or metalloid to those atoms.", "Electrons between the atoms, as in an electride, count as an atom's unless the density has a maximum there.", "The remaining notes are on the crystal's structure and ground state.", "Without a U, r²SCAN can turn an insulating oxide or halide with moments into a metal.", "r²SCAN can give a metal moments that are too large, or that the real one lacks, and can choose the wrong order."], "caution": "The crystal's structure or ground state is in some doubt; see the notes after the results.", "values": {"mean_charges_e": {"Sr": 1.65, "Rh": 1.22, "O": -1.02}, "mean_basin_volumes_Å3": {"Sr": 15.9, "Rh": 13.5, "O": 12.2}}, "structure": {"cell": {"a": 5.975, "c": 10.263}, "sites": [["Sr", "4a", 0, 0, 0], ["Rh", "8b", 0.0099, 0.7129, 0.6292], ["O", "8b", 0.1399, 0.2494, 0.8035], ["O", "8b", 0.1483, 0.7015, 0.4564]], "relaxed_in": "r²SCAN", "starting_structure": "a calculated one from the Alexandria database"}, "ground_state": {"method": "r²SCAN", "program": "our DFT code", "energy_above_hull_meV_per_atom": 145, "magnetic_order": "ferromagnetic", "kind_of_order_is_decided_in_this_method": false}, "notes_on_the_results": {"notes": ["The remaining notes are on the crystal's structure and ground state.", "The crystal's relaxation began in space group I4_1/a with 14 atoms in the primitive cell, and didn't keep that symmetry.", "The crystal lies 145 meV per atom above another structure of this formula, one built by analogy with a form of CaRh₂O₄, in space group Pnma.", "The magnetic order is undecided, since an order that lay near or below parallel spins in rougher runs has no final run on this structure.", "The ground state leaves out spin–orbit coupling, which is strong on Rh, and can change or remove the moments, and with them the order and any gap."]}, "run_times": {"this_property": ["Our DFT code, r²SCAN single point with Bader charges (28 atoms, 288 k-points, spin-polarised): 4.0 min on 16 vCPUs (Intel Xeon)."]}}